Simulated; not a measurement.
{"formula": "Sr2Ag2Al", "space_group": "C2/m", "property": "electric field gradients and quadrupole couplings", "method": {"name": "r²SCAN", "program": "dft", "known_error": "In our tests on 74 crystals, 83 quadrupole couplings of various elements lay typically 10% from the measured ones, and within 25% four times in five, though small ones can be far off."}, "notes": ["The gradients are for atoms at rest. Vzz is the tensor's principal value of largest size. A coupling is the size of eQVzz/h, for the isotope's tabulated quadrupole moment Q (Stone, IAEA, INDC(NDS)-0833, 2021). A site's number counts its element's sites in the structure's order."], "caution": "Some of these results are doubtful; see the notes after them.", "values": {"sites": {"Sr1": {"Vzz_1e21_V_per_m2": 3.41, "asymmetry": 0.42, "isotope": "87Sr", "quadrupole_coupling_size_MHz": 25.1, "highest_NQR_line_MHz": 4.13}, "Sr2": {"Vzz_1e21_V_per_m2": 2.62, "asymmetry": 0.71, "isotope": "87Sr", "quadrupole_coupling_size_MHz": 19.3, "highest_NQR_line_MHz": 3.08}, "Ag1": {"Vzz_1e21_V_per_m2": 6.77, "asymmetry": 0.91}, "Ag2": {"Vzz_1e21_V_per_m2": -10.6, "asymmetry": 0.61}, "Al": {"Vzz_1e21_V_per_m2": 1.38, "asymmetry": 0.59, "Vzz_axis": "at 84° to its shortest bond (to Ag)", "isotope": "27Al", "quadrupole_coupling_size_MHz": 4.89, "highest_NQR_line_MHz": 1.38}}}, "structure": {"cell": {"a": 11.926, "b": 4.667, "c": 11.455, "beta": 118.55}, "sites": [["Sr", "4i", 0.0027, 0, 0.3336], ["Sr", "4i", 0.1917, 0, 0.1156], ["Ag", "4i", 0.351, 0, 0.44], ["Ag", "4i", 0.5021, 0, 0.1258], ["Al", "4i", 0.2728, 0, 0.6282]], "relaxed_in": "r²SCAN", "starting_structure": "a calculated one from the Alexandria database"}, "ground_state": {"method": "r²SCAN", "program": "dft", "energy_above_hull_meV_per_atom": 32, "magnetic_order": "none"}, "notes_on_the_results": {"notes": ["By Löwdin's projections, Al's p orbital along the axis of Vzz holds 0.77 electrons, and the two across it 0.87 each on average. These counts move charge from anions to cations, so they compare only between sites with like neighbours, and to about 0.03 electron. In our tests an imbalance of under 0.2 electron followed the gradient poorly.", "At Sr1, Sr2, Ag1 and Ag2, a coarser mesh of k-points may change the gradient by up to a quarter, or by 0.04 × 10²¹ V/m² where it is small.", "Where the asymmetry is near 1, Vzz's sign and axis say little.", "The remaining notes are on the crystal's structure and ground state.", "Another structure of this formula, one from Alexandria in space group Immm, lies 26 meV per atom below the crystal."]}, "run_times": {"this_property": ["r²SCAN single point with electric field gradients, 2 runs (10 atoms): 15 s (800 k-points) and 40 s (1,512 k-points) on 16 vCPUs.", "r²SCAN single point (10 atoms, 450 k-points): 28 s on 16 vCPUs (Intel Xeon).", "Together these used 22 vCPU-minutes."]}}